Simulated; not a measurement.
{"formula": "Co2Se3", "space_group": "R-3c", "property": "band gap", "method": {"name": "HSE06, without phonons or spin–orbit coupling", "program": "dft", "known_error": "In our tests HSE06 closed several narrow gaps, of up to 0.3 eV, and an optical one of 0.75 eV. A zero can also be false where the real crystal has a lower symmetry."}, "notes": ["The calculation keeps the crystal's symmetry, so it could miss a gap that needs orbitals or charges to order, or atoms to pair."], "values": {"band_gap_eV": 0.0}, "structure": {"cell": {"a": 6.004, "c": 15.882}, "sites": [["Co", "12c", 0, 0, 0.151], ["Se", "18e", 0.3041, 0, 0.25]], "relaxed_in": "r²SCAN", "starting_structure": "a calculated one, made by putting other elements into a structure from the Materials Project or the Crystallography Open Database and relaxing it with the learned potential PET-OMat"}, "ground_state": {"method": "r²SCAN", "program": "dft", "energy_above_hull_meV_per_atom": 44, "band_gap_eV": 0.0, "magnetic_order": "none"}, "notes_on_the_results": {"notes": ["The bands touch, cross or nearly do, so any gap is under 0.05 eV.", "The band edges aren't followed once the gap has closed, so how far the bands overlap or have crossed is unknown.", "The remaining notes are on the crystal's structure and ground state.", "Another structure of this formula, one from OQMD in space group P-31c, lies 29 meV per atom below the crystal."]}, "run_times": {"this_property": ["HSE06 single point with band energies (10 atoms, 108 k-points, bands at 1 k-point): 40 s on 16 vCPUs (AMD EPYC).", "HSE06 single point (10 atoms, 108 k-points): 22 s on 16 vCPUs (AMD EPYC).", "Together these used 17 vCPU-minutes."]}}